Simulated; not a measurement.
{"formula": "Mg2Pd5Zn", "space_group": "Pbam", "property": "relaxed structure and formation energy", "method": {"name": "r²SCAN", "program": "dft", "known_error": "On alloys and other crystals with few anions or none in our tests, it missed measured formation enthalpies by 0.05 eV per atom and volumes by 1.5% on average. Its competing phases and elements may have used any of our builds. Put on one zero, their energies agreed within 0.13 meV per atom in nine of ten, but about one magnetic run in fifty ended in another state."}, "notes": ["A learned potential took the relaxation's first steps, and DFT finished it. No distortion of lower symmetry was looked for, except any that an order of spins or orbitals brings, so the crystal may be unstable against one.", "The hull is built from a list of measured and predicted phases of these elements, in the same method. Most of those were relaxed by a learned potential and then loosely by DFT, which in a few left the potential's cell as it was.", "In our tests the cohesive energies of 22 transition metals missed by 0.4 eV per atom on average, and a compound carries its elements' errors in proportion.", "The states at the Fermi level are averaged over about 0.1 eV.", "A label such as Pd1 counts that element's sites, in the structure's order.", "The formation energy is relative to hcp Mg, fcc Pd (ferromagnetic in r²SCAN, unlike the real metal; the moments lower that metal by about 10 meV per Pd atom) and hcp Zn.", "Our list of phases has no other structure of this formula, so none was compared."], "values": {"formation_energy_eV_per_atom": -0.615, "energy_above_hull_meV_per_atom": 0, "cohesive_energy_eV_per_atom": 3.79, "band_gap_eV": 0.0, "states_at_fermi_level_per_eV_per_atom": 0.26, "unenhanced_sommerfeld_coefficient_mJ_per_K2_per_mol_of_atoms": 0.61, "density_g_per_cm3": 8.99, "volume_Å3_per_atom": 14.91, "magnetic_order": "none", "dimensions_of_bonding": 3, "is_polar": false, "nearest_neighbours_Å": {"Pd–Zn": 2.57, "Mg–Pd": 2.67}, "neighbours": {"Mg": "10 Pd at 2.67 to 2.83 Å and 2 Zn at 3.11 Å", "Pd1": "4 Mg at 2.70 Å, 2 Zn at 2.71 Å and 6 Pd (2 at 2.79 and 4 at 2.95 Å)", "Pd2": "2 Zn at 2.57 Å, 4 Mg at 2.67 to 2.78 Å and 7 Pd at 2.90 to 3.00 Å", "Pd3": "1 Zn at 2.59 Å, 4 Mg (2 at 2.68 and 2 at 2.83 Å) and 7 Pd at 2.72 to 2.91 Å [cuboctahedron]", "Zn": "8 Pd (4 at 2.57, 2 at 2.59 and 2 at 2.71 Å) and 4 Mg at 3.11 Å"}, "shortest_distances_of_other_pairs_Å": {"Mg–Mg": 3.44}, "lowest_mixture_of_other_formulas": [{"formula": "Mg3Pd5", "space_group": "Pbam", "share_of_atoms": 0.5, "formation_energy_eV_per_atom": -0.628, "structure_is_from": "the Materials Project"}, {"formula": "MgPd5Zn2", "space_group": "I4/mmm", "share_of_atoms": 0.5, "formation_energy_eV_per_atom": -0.576, "structure_is_from": "Alexandria"}], "energy_above_that_mixture_meV_per_atom": -13}, "structure": {"cell": {"a": 5.417, "b": 10.578, "c": 4.164}, "sites": [["Mg", "4g", 0.1687, 0.1379, 0], ["Pd", "2b", 0, 0, 0.5], ["Pd", "4g", 0.1786, 0.3914, 0], ["Pd", "4h", 0.0944, 0.7404, 0.5], ["Zn", "2d", 0, 0.5, 0.5]], "relaxed_in": "r²SCAN", "before_relaxation": {"source": "a calculated one from the Alexandria database", "space_group": "Pbam", "cell": {"a": 5.48, "b": 10.657, "c": 4.212}, "sites": [["Mg", "4g", 0.1681, 0.138, 0], ["Pd", "2b", 0, 0, 0.5], ["Pd", "4g", 0.1786, 0.3914, 0], ["Pd", "4h", 0.0964, 0.741, 0.5], ["Zn", "2d", 0, 0.5, 0.5]]}}, "notes_on_the_results": {"notes": ["The relaxed crystal is itself among the listed phases, one from Alexandria.", "No lower state came from starting with parallel spins.", "Its electrons could fill whole bands, but these overlap the next by at least 1.06 eV."]}, "run_times": {"relaxation_and_ground_state": ["The learned potential PET-MAD, first guess at the structure, which DFT may not use (16 atoms): 12 s on 4 vCPUs (AMD EPYC).", "r²SCAN single point, 2 runs (16 atoms): 19 s (140 k-points, light settings) and 23 s (48 k-points, spin-polarised) on 4 vCPUs (Intel Xeon).", "r²SCAN single point, 3 runs (16 atoms): from 9 s (140 k-points, spin-polarised, light settings) to 16 s (378 k-points) on 16 vCPUs (AMD EPYC), summing to 36 s.", "r²SCAN relaxation, 2 runs (16 atoms): 15 s (378 k-points, 4 steps) and 16 s (168 k-points, 6 steps) on 16 vCPUs (AMD EPYC).", "r²SCAN single point with band energies (16 atoms, 192 k-points, bands at 183 k-points): 18 s on 16 vCPUs (AMD EPYC).", "Together these used 26 vCPU-minutes."]}}